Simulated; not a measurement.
{"material": "amorphous SiO₂/largely crystalline HfO₂ with an oxide layer of 50% C and 50% Dy", "family": "dipole layers between amorphous silica and largely crystalline hafnia", "design": {"dopant": "Dy", "codopant": "C", "share": 50}, "added_cations_1e14_per_cm2": {"C": 3.63, "Dy": 3.63}, "method": "Learned potentials made this structure. NEP89 quenched the two films, and PET-MAD relaxed them, and then, with every mass set to 25 u, melted the middle of the stack at 5000 K, held it at 3200 K for 4.5 ps, cooled it to 1400 K in 9 ps and then to 100 K, and relaxed it. r²SCAN in our DFT code at 500 eV (PAW, Γ point, dipole correction) then relaxed it for up to 12 steps, towards 0.12 eV/Å. Atoms tagged 0 stayed where the potentials put them, and those tagged 2 moved as one body. The undoped stacks' and crystalline oxides' values were calculated beforehand in our DFT code, with the same PAW files. A threshold shift is the vacuum step of a blank, which is the same stack with a layer of HfO₂, less this stack's. The learned potential is poor for open 4f shells, so it melted Y in place of Dy, and only the DFT relaxation tells the two apart. There Dy is trivalent, with its 4f electrons held in the core, so their levels are left out of the gap. In trials with C alone, no chain of bonds joined the silica to the hafnia in 12 of 16 cells. The shift of such a cell is that of two separate faces with the oxide between them, and not of a bonded gate stack. About half of the carbon was free CO₂.", "check_against_measurements": "This method missed its check: for six elements, differences between mean shifts were 0.32 V off, where 0.25 was allowed and predicting no change gives 0.44. That supports a large change's direction, and not its size. The other quantities are unchecked. No measured shift was compared for C. Measured with Dy alone, in other stacks: about −0.25 V from a 1 nm cap, of which an unknown share reached the interface (Van Elshocht et al., Journal of Vacuum Science and Technology B 27, 209, 2009).", "limits": "There is no silicon channel, gate metal or fixed charge, and the layer was put at the interface by hand. The potentials have no explicit long-range electrostatics. PET-MAD's energies favour large dipoles more than r²SCAN's do, so it probably exaggerates differences between layers. The slab's free faces can set its gap. The melt's height is fixed by an assumed volume for each oxide, which the added thickness mostly repeats.", "note": "This is one small glass. Its step scatters from glass to glass by 0.6 to 1.2 V, depending on the layer, so only the mean of many is a prediction. A state's shares are as our DFT code divides it among the atoms, and another division would give other shares.", "caution": "Some of these results are doubtful; see the notes after them.", "zero_of_the_shifts": "The blank only adds HfO₂ to HfO₂, which should shift nothing, yet its vacuum step lies 0.26 ± 0.05 V from that of the stack with no layer, for an unknown cause. So the zero of these shifts is unsure by about that much, and those from the blank were mostly more negative than the measured ones.", "threshold_shift_of_all_cells_V": {"mean": -0.302, "standard_error": 0.087, "cells": 124, "mean_from_the_stack_with_no_layer": -0.033}, "r2SCAN": {"vacuum_step_hafnia_less_silica_eV": -1.585, "slab_gap_eV": 4.297, "highest_filled_state_shares": {"Si": 0.04, "O": 0.95, "Hf": 0.0, "Dy": 0.01, "C": 0.0}, "lowest_empty_state_shares": {"Si": 0.0, "O": 0.39, "Hf": 0.61, "Dy": 0.0, "C": 0.0}, "threshold_shift_V": 0.112, "largest_force_left_eV_per_angstrom": 0.12, "dopants": {"C": {"effective_coordination_number": 2.71, "oxygen_bond_angstrom": 1.251, "share_of_its_oxygens_on_Si": 0.09, "share_of_its_oxygens_on_Hf": 0.55}, "Dy": {"effective_coordination_number": 6.33, "oxygen_bond_angstrom": 2.295, "share_of_its_oxygens_on_Si": 0.24, "share_of_its_oxygens_on_Hf": 0.67}}, "Si_O_Si_bridges": 45, "oxygens_on_one_Si": 6, "O_O_bonds": 0}, "structure_from_the_learned_potentials": {"cell_angstrom": [10.5, 10.5, 30.0], "elements": "Si Si O O O O O Si O O Si O O O Si O O O Si O O Si Si O O O O Si O O O O Si O Si O Si O Si O O O O O Si O Si Si Si O O Si Si O O O O O O Si O O O O O Si O Si Si O Si O O O O Hf O Hf Hf Hf O O O O O O Hf Hf Hf O O O Hf Hf Hf O O O O O Hf O O O O Hf Hf O O Hf O Hf O O O Hf Hf O O O Hf Hf O O Hf O Hf Hf O Hf O Hf O O O O O O O O O O O O O Dy O Dy O O O C O O Dy O O O C O Dy O O C C O", "tags": "0001110101000000110010010001101100011110110111111000000001011011000101102221221221121121121221121121222211112222121212121211112221221111111122221111111111111111111111", "positions_angstrom": [[7.484, 8.54, 6.392], [7.099, 0.85, 6.381], [1.597, 6.34, 6.05], [6.127, 0.631, 12.441], [5.533, 4.313, 12.278], [8.172, 9.673, 11.914], [4.735, 9.194, 9.059], [2.564, 7.163, 11.312], [6.748, 2.186, 5.515], [10.163, 0.858, 11.403], [2.865, 2.581, 6.517], [6.34, 3.605, 7.625], [8.898, 7.745, 6.439], [1.711, 3.65, 6.081], [1.023, 4.974, 6.692], [5.766, 0.5, 7.281], [3.245, 4.456, 13.36], [8.152, 4.429, 12.052], [5.43, 6.338, 6.156], [4.28, 2.982, 5.877], [6.873, 2.522, 10.842], [6.027, 9.98, 8.531], [9.657, 0.68, 8.211], [0.063, 3.328, 11.523], [5.428, 6.012, 7.771], [2.886, 7.628, 8.007], [1.308, 4.886, 8.294], [3.988, 4.704, 11.941], [1.522, 6.28, 10.476], [9.919, 5.189, 6.5], [6.646, 0.198, 9.829], [10.224, 5.799, 12.634], [6.574, 5.019, 8.408], [10.076, 2.051, 9.006], [5.82, 3.424, 6.084], [1.858, 1.842, 10.308], [7.504, 0.054, 13.151], [2.336, 3.33, 16.396], [0.72, 6.579, 13.634], [6.456, 7.503, 5.726], [4.458, 1.492, 10.316], [9.73, 5.173, 10.082], [7.07, 8.876, 7.941], [3.917, 6.271, 11.461], [6.778, 4.055, 11.307], [6.504, 4.937, 9.986], [9.685, 4.687, 11.617], [5.96, 1.196, 10.897], [9.556, 9.872, 10.99], [3.097, 2.569, 8.117], [2.08, 8.963, 5.921], [1.762, 10.338, 6.751], [2.645, 7.499, 6.402], [8.332, 1.097, 7.401], [2.472, 10.2, 8.195], [7.482, 9.965, 5.581], [10.321, 6.966, 8.451], [2.747, 8.55, 10.473], [4.007, 6.961, 5.713], [0.516, 5.831, 9.353], [1.731, 9.265, 16.902], [2.395, 1.121, 5.997], [9.438, 9.999, 9.356], [3.486, 3.856, 10.613], [0.201, 0.15, 7.081], [9.241, 6.435, 7.329], [7.943, 5.784, 8.021], [0.278, 2.068, 10.522], [3.154, 8.936, 8.929], [0.062, 8.916, 11.765], [3.246, 2.473, 9.776], [5.884, 4.93, 5.428], [5.521, 4.231, 22.555], [5.523, 7.731, 22.549], [8.048, 0.738, 22.749], [10.377, 7.703, 20.425], [8.045, 7.736, 22.746], [4.264, 0.731, 24.132], [5.37, 0.963, 20.437], [9.514, 4.233, 24.144], [2.794, 7.728, 22.74], [9.728, 3.534, 18.646], [6.556, 5.836, 17.064], [0.274, 0.744, 22.551], [1.064, 5.444, 14.77], [1.397, 5.994, 20.858], [4.266, 4.229, 24.138], [8.113, 2.451, 19.37], [2.374, 9.488, 18.973], [5.554, 2.483, 24.512], [1.712, 4.255, 18.947], [0.27, 4.231, 22.561], [9.514, 7.734, 24.133], [8.046, 6.133, 18.606], [0.242, 4.104, 20.417], [3.115, 2.477, 24.567], [1.384, 9.444, 20.822], [4.7, 5.467, 15.982], [0.306, 9.486, 24.495], [9.366, 5.889, 17.107], [1.682, 9.482, 23.028], [0.272, 7.73, 22.551], [2.798, 0.734, 22.742], [3.115, 9.479, 24.553], [6.745, 7.731, 18.952], [0.007, 0.705, 20.453], [5.55, 4.352, 20.356], [9.418, 5.902, 20.154], [8.364, 5.989, 24.566], [9.518, 0.735, 24.136], [5.525, 0.741, 22.553], [1.678, 2.481, 23.041], [2.021, 6.04, 17.048], [5.554, 9.482, 24.5], [4.406, 2.764, 19.842], [6.93, 5.984, 23.038], [2.906, 4.823, 15.312], [8.046, 4.234, 22.758], [7.14, 4.246, 19.036], [3.116, 5.984, 24.564], [5.401, 7.577, 20.43], [6.933, 9.486, 23.036], [1.427, 2.431, 20.868], [9.201, 8.067, 18.548], [7.828, 9.582, 19.072], [6.695, 2.56, 20.966], [4.263, 7.728, 24.128], [1.678, 5.978, 23.04], [8.367, 9.485, 24.564], [2.652, 6.133, 19.09], [0.304, 5.986, 24.512], [6.93, 2.485, 23.043], [3.785, 7.978, 19.228], [6.371, 9.52, 20.772], [4.151, 5.834, 20.552], [1.218, 7.676, 18.896], [9.235, 9.428, 20.677], [6.701, 6.043, 20.916], [9.118, 0.716, 18.9], [3.774, 0.242, 19.594], [8.366, 2.484, 24.572], [5.554, 5.983, 24.504], [0.306, 2.481, 24.515], [2.794, 4.23, 22.755], [4.702, 5.276, 18.209], [0.085, 7.672, 16.759], [7.073, 3.249, 14.835], [2.718, 2.228, 18.566], [1.582, 0.162, 15.162], [7.248, 9.652, 16.834], [9.303, 3.189, 15.47], [2.114, 10.375, 16.269], [8.714, 0.902, 13.739], [0.153, 7.815, 14.499], [10.427, 9.944, 13.747], [2.994, 0.541, 16.89], [6.667, 0.911, 18.953], [7.032, 9.701, 14.586], [7.791, 9.585, 15.705], [9.049, 9.361, 15.578], [0.386, 4.327, 16.987], [2.006, 7.218, 12.843], [1.22, 0.676, 18.854], [5.343, 5.532, 17.096], [8.207, 3.2, 15.132], [9.378, 2.458, 20.892]]}, "structure_after_r2SCAN": {"cell_angstrom": [10.5, 10.5, 30.0], "elements": "Si Si O O O O O Si O O Si O O O Si O O O Si O O Si Si O O O O Si O O O O Si O Si O Si O Si O O O O O Si O Si Si Si O O Si Si O O O O O O Si O O O O O Si O Si Si O Si O O O O Hf O Hf Hf Hf O O O O O O Hf Hf Hf O O O Hf Hf Hf O O O O O Hf O O O O Hf Hf O O Hf O Hf O O O Hf Hf O O O Hf Hf O O Hf O Hf Hf O Hf O Hf O O O O O O O O O O O O O Dy O Dy O O O C O O Dy O O O C O Dy O O C C O", "tags": "0001110101000000110010010001101100011110110111111000000001011011000101102221221221121121121221121121222211112222121212121211112221221111111122221111111111111111111111", "positions_angstrom": [[7.484, 8.54, 6.392], [7.099, 0.85, 6.381], [1.597, 6.34, 6.05], [6.021, 0.624, 12.312], [5.439, 4.368, 12.259], [8.172, 9.702, 11.783], [4.735, 9.194, 9.059], [2.514, 7.196, 11.27], [6.748, 2.186, 5.515], [10.194, 0.81, 11.348], [2.865, 2.581, 6.517], [6.34, 3.605, 7.625], [8.898, 7.745, 6.439], [1.711, 3.65, 6.081], [1.023, 4.974, 6.692], [5.766, 0.5, 7.281], [3.024, 4.48, 13.113], [8.07, 4.42, 12.029], [5.43, 6.338, 6.156], [4.28, 2.982, 5.877], [6.766, 2.576, 10.791], [6.027, 9.98, 8.531], [9.657, 0.68, 8.211], [-0.053, 3.321, 11.56], [5.428, 6.012, 7.771], [2.886, 7.628, 8.007], [1.308, 4.886, 8.294], [3.923, 4.767, 11.818], [1.489, 6.27, 10.457], [9.919, 5.189, 6.5], [6.646, 0.257, 9.781], [10.008, 6.001, 12.323], [6.574, 5.019, 8.408], [10.076, 2.051, 9.006], [5.82, 3.424, 6.084], [1.833, 1.956, 10.347], [7.426, 0.096, 12.946], [2.044, 3.54, 16.078], [0.477, 6.73, 13.371], [6.456, 7.503, 5.726], [4.38, 1.482, 10.263], [9.706, 5.047, 9.956], [7.07, 8.876, 7.941], [3.891, 6.347, 11.395], [6.683, 4.094, 11.294], [6.472, 4.996, 9.985], [9.574, 4.691, 11.519], [5.884, 1.237, 10.805], [9.559, 9.832, 10.882], [3.097, 2.569, 8.117], [2.08, 8.963, 5.921], [1.762, 10.338, 6.751], [2.645, 7.499, 6.402], [8.332, 1.097, 7.401], [2.472, 10.2, 8.195], [7.482, 9.965, 5.581], [10.321, 6.966, 8.451], [2.7, 8.587, 10.455], [4.007, 6.961, 5.713], [0.492, 5.806, 9.334], [1.478, 9.475, 16.355], [2.395, 1.121, 5.997], [9.417, 9.966, 9.279], [3.539, 3.931, 10.46], [0.201, 0.15, 7.081], [9.241, 6.435, 7.329], [7.943, 5.784, 8.021], [0.246, 2.098, 10.527], [3.154, 8.936, 8.929], [0.061, 8.88, 11.641], [3.219, 2.514, 9.743], [5.884, 4.93, 5.428], [5.123, 4.533, 22.033], [5.125, 8.034, 22.026], [7.65, 1.04, 22.227], [10.027, 7.999, 19.935], [7.647, 8.038, 22.224], [3.866, 1.033, 23.61], [4.995, 1.272, 19.928], [9.116, 4.536, 23.622], [2.396, 8.03, 22.217], [9.352, 3.779, 18.141], [6.263, 6.17, 16.55], [-0.124, 1.046, 22.029], [0.719, 5.503, 14.432], [1.025, 6.317, 20.362], [3.868, 4.531, 23.616], [7.735, 2.727, 18.856], [2.054, 9.802, 18.456], [5.156, 2.785, 23.99], [1.306, 4.58, 18.477], [-0.128, 4.534, 22.039], [9.116, 8.037, 23.611], [7.679, 6.42, 18.145], [-0.175, 4.409, 19.906], [2.717, 2.779, 24.045], [1.003, 9.74, 20.31], [4.392, 5.813, 15.495], [-0.092, 9.788, 23.973], [9.046, 6.153, 16.691], [1.284, 9.784, 22.506], [-0.126, 8.032, 22.028], [2.4, 1.037, 22.22], [2.717, 9.781, 24.031], [6.376, 8.022, 18.465], [-0.367, 0.989, 19.933], [5.188, 4.65, 19.824], [9.062, 6.162, 19.689], [7.966, 6.292, 24.044], [9.12, 1.038, 23.614], [5.127, 1.044, 22.031], [1.28, 2.784, 22.519], [1.709, 6.304, 16.59], [5.156, 9.785, 23.978], [4.062, 3.071, 19.3], [6.532, 6.286, 22.515], [2.608, 5.019, 14.993], [7.648, 4.537, 22.236], [6.781, 4.529, 18.514], [2.718, 6.286, 24.042], [5.026, 7.873, 19.916], [6.535, 9.788, 22.514], [1.051, 2.708, 20.319], [8.844, 8.316, 18.148], [7.466, 9.861, 18.657], [6.32, 2.864, 20.445], [3.865, 8.031, 23.605], [1.28, 6.281, 22.518], [7.969, 9.787, 24.042], [2.297, 6.434, 18.611], [-0.094, 6.288, 23.99], [6.532, 2.788, 22.521], [3.433, 8.286, 18.722], [5.988, 9.814, 20.283], [3.78, 6.124, 20.054], [0.885, 7.985, 18.414], [8.867, 9.732, 20.223], [6.337, 6.334, 20.385], [8.735, 0.992, 18.409], [3.325, 0.572, 19.262], [7.968, 2.786, 24.049], [5.156, 6.285, 23.982], [-0.092, 2.783, 23.992], [2.396, 4.533, 22.233], [4.415, 5.641, 17.723], [-0.224, 7.921, 16.416], [6.805, 3.047, 14.595], [2.293, 2.533, 18.18], [1.586, 0.468, 14.7], [7.021, 9.836, 16.506], [9.07, 3.295, 15.039], [1.968, 10.588, 15.837], [8.566, 1.031, 13.533], [-0.106, 7.972, 14.199], [10.336, 10.121, 13.545], [2.79, 0.681, 16.614], [6.281, 1.176, 18.447], [6.974, 9.684, 14.3], [7.66, 9.726, 15.442], [8.936, 9.615, 15.41], [0.021, 4.57, 16.509], [1.924, 7.238, 12.789], [0.806, 0.922, 18.305], [5.046, 5.88, 16.598], [7.939, 3.134, 14.772], [8.988, 2.753, 20.386]]}, "notes_on_the_results": {"known_limit": "Where our DFT code holds a lanthanide's 4f shell in the core, it uses pslibrary's PAW files with an added f projector. That projector was set by agreement with VASP, so a repeat in VASP isn't wholly independent. "}, "run_times": ["melt and quench of 2 cells with the learned potential PET-MAD, 64 runs (166 atoms): 3,417 to 6,874 s each on 4 vCPUs (AMD EPYC, Intel Xeon).", "r²SCAN relaxation in our DFT code, 124 runs (166 atoms): 164 to 922 s each on 16 vCPUs (AMD EPYC, Intel Xeon).", "HSE06 single point in our DFT code, 4 runs (166 atoms): 474 to 797 s each on 16 vCPUs (AMD EPYC, Intel Xeon)."]}